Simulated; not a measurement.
{"film": "amorphous In–Ga–Zn oxide (In:Ga:Zn = 1:4:1)", "defect": "one N in place of an O", "series": "N atoms in place of O in amorphous In–Ga–Zn oxide (In:Ga:Zn = 1:4:1), from site to site", "method": "Plane-wave PAW DFT in our DFT code, at the one k-point (¼, ¼, ¼) and at the film's own fixed lattice. r²SCAN found the structures, with the middle of a smooth cutoff at 330 eV in the searches and then at 540 eV. HSE06, DD-PBE0 and HISS are single points at those structures, at 510 eV. DD-PBE0 has 1/ε∞ = 0.294 of exact exchange, by the film's calculated ε∞, and HISS is a double range-separated hybrid. An even number of electrons was relaxed without spin, and then tested for a lower magnetic state in r²SCAN, but not in the hybrids. \"HSE06, relaxed\" is no single point, but has each structure converged again in HSE06. At each charge DFT relaxed starting structures about the site. Where a first round of those gave a form of the wanted sort, with an even number of electrons, a learned potential proposed more. The lowest form of that sort was taken, which needn't be the lowest in the cell. Where hops were searched, it then settled, step by step, into any lower minimum that it reaches with its charge kept, either over less than 0.2 eV or, if that minimum is no hop away, by a way no higher than its lowest hop. The film wasn't annealed about it. At −1 it's the ion N³⁻ at the chosen O's site, or within 2.5 Å of it. At 0 that N has one hole, and at +1 it's bonded to a neighbouring O, wherever the two then lie. A lone N with two holes, or one that is bonded to several O, wasn't searched. A single hole counts as trapped if two atoms have at least 0.45 of its spin in r²SCAN, by Hirshfeld's moments. r²SCAN tends to spread a hole, and to distort the film too little about it. It may find none where a hybrid would, and the hybrids' single points may bind one too weakly. That, or a missed form, would make the correlation energy U too low. A formation energy has the Fermi level at the same method's conduction edge, counts N from ½N₂ and O from ½O₂ at rest, and has Kumagai and Oba's correction for a charge's images. A level (q/q′) is the Fermi level at which those charges' lowest forms tie. Unless they say otherwise, levels are counted from the same method's conduction edge in the perfect cell, with its atoms at rest, so a positive one is in the band. The valence edge is that cell's highest filled level, and a level under it means that the holes would rather be in the band. Two charges' forms may lie at different places, and what is calculated from both then includes the energy of that move. The edges are from a 2×2×2 mesh through Γ. Electrons that spread over more than a quarter of the atoms are the band's, and give no value. Atoms' charges and spins, lengths and harmonic wavenumbers are r²SCAN's, the last with all but the defect's own atoms held. A free energy adds the ideal gases, those atoms' modes and an O₂'s spin states, less the chosen O's three modes for each O of the film that those atoms include or replace, and no other change in the film's vibrations or edges. To see whether the glass itself had relaxed, each of r²SCAN's forms was undone and relaxed, which can miss a gain. A form one hop away wasn't, and may include one. It's the end of a hop that was recorded, and others may end lower. In, Ga and Zn count as bonded to O, F or N within 2.65, 2.35 and 2.5 Å, and to Cl within 0.35 more. Two anions are bonded within 2.1 Å, or 2.3 with Cl. A metal's count of O leaves out an added O₂. Its bond to O is broken or made if it passes that length by 0.15 Å on both sides. Coordinates are in Å from the middle of the defect's anions, or from the O that has most of a lone hole, as are a form's distances to the chosen site and to other forms. The film's change leaves out any atom that is added or taken out, with its bonds.", "film's_making": "The film is modelled by 8 cubic, periodic and stoichiometric cells of 174 atoms, with no surface and no hydrogen of their own. A learned potential cooled each from a melt, at 10 K/ps from 1,900 to 700 K, at no pressure. r²SCAN relaxed the cells to zero pressure, though a cube keeps a shear stress of about 1 GPa, and aged them: it put a vacancy (neutral, and +2) or a proton at each O, or a hydride beside each metal atom, relaxed, undid that and relaxed again, and kept any form that was over 0.04 eV lower with no O–O or metal–metal bond. A wider search can still find lower ones. A sputtered or ALD film isn't made so, and its structure may differ.", "known_errors": "At 30 sites of ten such defects in three compositions, r²SCAN's search was repeated with up to twice the starts and other random shakes. Of their 55 forms, 51 kept their energy within 0.05 eV. The other four differed by 0.3 to 0.5 eV (20 to 35% of r²SCAN's mean gap), two each way, so a search can miss a lower form. In cells four times as large, relaxed again in r²SCAN at the lower cutoff and with no new search, 55 formation energies moved by 0.13 eV, and 39 levels by 0.12 (root mean squares; both about 9% of that gap). Those of charged added O, of two holes and of two trapped electrons moved by up to 0.5. At the same structures, 16 r²SCAN levels differed in VASP by 0.04 eV, and 47 formation energies by 0.08 (root mean squares; 3 and 6% of that gap). From each method's conduction edge, 27 two-electron levels of added O, and of N, F or Cl in an O's place, lay on average 0.60 eV higher in r²SCAN than in the RPA with G₀W₀'s edge, and 0.42 higher in HSE06 (20 and 14% of G₀W₀'s gap). DD-PBE0's and HISS's differed from the RPA's by 2 and 4% of it (root mean squares).", "lab_check": "No energy or level of this defect in an amorphous film was compared with a measurement, so those and their trends with composition are unchecked. In crystals, the enthalpies of making Zn₃N₂, GaN and InN from their metals' oxides and N₂, with O₂ given off, were compared with measured ones, at 298 K and with r²SCAN's harmonic modes. HSE06's were 8% too low (0.39 eV for each N; a root mean square), which misses our bar of 0.2 eV, DD-PBE0's 8%, r²SCAN's 6% and HISS's 3%. HSE06's changes between metals were off by 22% of the measured changes, within our bar of 50%. In crystalline ZnO, the (0/−1) level's depth under the conduction edge was compared with a measured optical threshold. HSE06's was 45% too shallow (0.95 eV), which misses our bar of 0.3 eV, r²SCAN's 72%, DD-PBE0's 30% and HISS's 27%, though a threshold can overstate a level's depth. There HSE06 puts most of the neutral form's hole on N, as is observed. The level's change between oxides is unchecked. HSE06's gap of amorphous InGaZnO₄ is 21% under measured ones, and DD-PBE0's and HISS's are 8 to 9% over.", "cell": {"atoms": "In12 Ga48 Zn12 O102", "side_Å": 12.82, "film's_density_g/cm³": 5.53}, "site": "cell 2, site 164 (Ga3), an O that was chosen at random, apart from its cell's others", "that_O_in_the_perfect_film": {"its_metals_(and_how_many_O_each_has)": "Ga at 1.83 Å (4 O), Ga at 1.92 Å (4 O), Ga at 2.15 Å (5 O)", "Bader_charge_e": -1.33, "electron's_potential_energy_over_the_mean_at_O_eV": -0.16, "atoms_within_3.5_Å_of_it_xyz": "O 0.00 0.00 0.00; Ga -0.10 -1.56 -0.95; Ga -1.62 0.24 1.01; Ga 1.09 1.15 1.45; O -0.65 1.32 2.14; Ga 1.90 -1.63 1.32; O 0.61 -2.77 0.39; O 2.74 0.16 0.94; O -2.47 -1.42 1.13; O -1.77 -1.96 -1.55; O 1.59 2.59 0.42; O -2.88 1.07 -0.07; O 1.03 -0.82 2.79; Ga -2.03 2.08 -1.32; O -1.12 1.39 -2.72; Zn 0.79 1.21 -2.97; O 1.00 -2.33 -2.22; O -1.12 3.23 -0.24; O 2.42 0.10 -2.45"}, "cell's_gap_eV": {"r²SCAN": 1.83, "HSE06": 2.99, "DD-PBE0": 4.13, "HISS": 3.94, "HSE06, relaxed": 3.02}, "calculated_static_permittivity_in_the_correction": 11.9, "charges": [{"charge": "+1", "starting_structures": "33, of which 1 shared their charge with a band, or had no bond to hold it", "it_is": "N bonded to an O", "bonds": ["O–N at 1.493 Å"], "its_anions": [{"atom": "O", "its_metals_(and_how_many_O_each_has)": "Ga at 1.87 Å (4 O), Ga at 1.99 Å (5 O)", "Bader_charge_e": -0.93}, {"atom": "N", "its_metals_(and_how_many_O_each_has)": "Ga at 1.88 Å (3 O), Ga at 1.96 Å (3 O), Zn at 2.13 Å (4 O)", "Bader_charge_e": -0.9}], "from_the_chosen_site_Å": 0.41, "film's_change": {"furthest_move": "O by 2.22 Å", "move_over_0.5_Å": "4 O, 2 Ga and 1 In", "bonds_broken": "1 In–O and 6 Ga–O", "bonds_made": "1 In–O, 2 Ga–O and 1 Zn–O"}, "atoms_within_3.5_Å_xyz": "O 0.22 -0.14 0.70; N -0.22 0.14 -0.70; Ga -0.29 -1.70 -1.10; Ga 0.46 1.27 1.91; Ga -1.80 1.29 -0.85; Ga 1.42 -1.52 1.48; Zn 0.55 0.93 -2.52; O 1.25 2.43 0.71; O 0.83 -2.70 0.13; O -1.26 1.35 2.50; O 2.93 -0.41 1.03; O 2.35 -0.19 -2.20; O 0.64 -0.88 3.06; O -2.01 -2.26 -1.27; O -1.49 1.29 -2.65; O -1.45 2.99 -0.15; O -3.21 0.90 0.20; Ga -2.80 0.39 1.97", "its_own_atoms'_wavenumbers_cm⁻¹": [873, 715, 572, 470, 409, 226], "highest_filled_Kohn–Sham_level,_where_it's_over_the_valence_edge_and_lies_at_the_defect,_from_the_conduction_edge_eV": {"r²SCAN": -1.11, "HSE06": -2.16, "DD-PBE0": -3.28, "HISS": -3.07, "HSE06, relaxed": -2.09}, "formation_energy_eV": {"r²SCAN": 5.44, "HSE06": 5.55, "DD-PBE0": 6.03, "HISS": 6.01, "HSE06, relaxed": 5.58}, "of_which_the_images'_correction_in_r²SCAN_eV": 0.07, "to_add_for_a_free_energy_eV": {"against": "1 bar of N₂ and 0.2 bar of O₂"}}, {"charge": "0", "starting_structures": "8, of which 1 shared their charge with a band, or had no bond to hold it and 5 spread the hole over many atoms", "its_anions": [{"atom": "N", "its_metals_(and_how_many_O_each_has)": "Ga at 1.88 Å (3 O), Ga at 1.97 Å (3 O), Ga at 2.10 Å (5 O)", "Bader_charge_e": -1.2, "spin": 0.77}], "atoms_with_at_least_0.1_of_the_hole's_spin": [{"atom": "N", "its_metals_(and_how_many_O_each_has)": "Ga at 1.88 Å (3 O), Ga at 1.97 Å (3 O), Ga at 2.10 Å (5 O)", "Bader_charge_e": -1.2, "spin": 0.77, "is_the_defect's_own_atom": true}], "from_the_chosen_site_Å": 0.06, "film's_change": {"furthest_move": "O by 0.06 Å"}, "atoms_within_3.5_Å_xyz": "N 0.00 0.00 0.00; Ga -0.13 -1.56 -1.05; Ga -1.69 0.29 0.98; Ga 1.04 1.16 1.42; O -0.72 1.37 2.13; Ga 1.88 -1.60 1.25; O 0.56 -2.74 0.34; O 2.77 0.18 0.91; O 1.00 -0.78 2.71; O 1.56 2.60 0.38; O -2.53 -1.39 1.09; O -1.82 -1.97 -1.62; O -2.95 1.11 -0.10; Ga -2.09 2.10 -1.36; O -1.15 1.39 -2.73; Zn 0.77 1.22 -3.02; O 0.97 -2.35 -2.29; O -1.15 3.23 -0.27; O 2.39 0.10 -2.49", "formation_energy_eV": {"r²SCAN": 4.58, "HSE06": 4.66, "DD-PBE0": 4.67, "HISS": 4.73, "HSE06, relaxed": 4.66}}, {"charge": "−1", "starting_structures": "25", "it_is": "a nitride ion", "its_anions": [{"atom": "N", "its_metals_(and_how_many_O_each_has)": "Ga at 1.87 Å (3 O), Ga at 2.00 Å (3 O), Ga at 2.01 Å (3 O), Ga at 2.04 Å (4 O)", "Bader_charge_e": -1.66}], "from_the_chosen_site_Å": 0.27, "film's_change": {"furthest_move": "Ga by 0.92 Å", "move_over_0.5_Å": "1 Ga", "bonds_broken": "1 Ga–O", "bonds_made": "1 Zn–O"}, "atoms_within_3.5_Å_xyz": "N 0.00 0.00 0.00; Ga 0.03 -1.65 -0.88; Ga -1.51 -0.08 1.30; Ga -1.24 1.29 -0.90; Ga 1.14 0.95 1.40; O -0.54 1.12 2.31; O -2.71 0.75 0.09; O 1.69 2.44 0.47; O -0.91 1.12 -2.66; O 0.72 -2.91 0.47; O 2.87 -0.04 0.99; O -1.64 -2.16 -1.45; Ga 2.04 -1.83 1.40; O -2.34 -1.75 1.28; O -1.03 3.01 -0.29; Zn 0.99 1.00 -2.94; O 1.13 -1.07 2.88; O 1.12 -2.49 -2.14", "its_own_atoms'_wavenumbers_cm⁻¹": [721, 549, 469], "formation_energy_eV": {"r²SCAN": 3.57, "HSE06": 3.35, "DD-PBE0": 2.92, "HISS": 3.18, "HSE06, relaxed": 3.32}, "of_which_the_images'_correction_in_r²SCAN_eV": 0.11, "to_add_for_a_free_energy_eV": {"against": "1 bar of N₂ and 0.2 bar of O₂", "100 °C": -0.04}}], "between_the_charges'_forms_in_r²SCAN_Å": {"+1 and 0": 0.4, "+1 and −1": 0.5, "0 and −1": 0.3}, "levels_from_the_conduction_edge_eV": {"(+1/−1)": {"r²SCAN": -0.93, "HSE06": -1.1, "DD-PBE0": -1.56, "HISS": -1.42, "HSE06, relaxed": -1.13}, "(+1/0)": {"r²SCAN": -0.85, "HSE06": -0.89, "DD-PBE0": -1.37, "HISS": -1.28, "HSE06, relaxed": -0.92}, "(0/−1)": {"r²SCAN": -1.01, "HSE06": -1.31, "DD-PBE0": -1.75, "HISS": -1.55, "HSE06, relaxed": -1.34}}, "those_levels_over_the_valence_edge_eV": {"(+1/−1)": {"r²SCAN": 0.9, "HSE06": 1.89, "DD-PBE0": 2.57, "HISS": 2.52, "HSE06, relaxed": 1.89}, "(+1/0)": {"r²SCAN": 0.97, "HSE06": 2.1, "DD-PBE0": 2.76, "HISS": 2.66, "HSE06, relaxed": 2.1}, "(0/−1)": {"r²SCAN": 0.82, "HSE06": 1.67, "DD-PBE0": 2.38, "HISS": 2.39, "HSE06, relaxed": 1.67}}, "correlation_energy_U,_the_second_electron's_level_less_the_first's_eV": {"r²SCAN": -0.16, "HSE06": -0.42, "DD-PBE0": -0.38, "HISS": -0.27, "HSE06, relaxed": -0.42}, "stablest_of_these_charges_at_the_conduction_edge,_before_any_hop": {"r²SCAN": "−1", "HSE06": "−1", "DD-PBE0": "−1", "HISS": "−1", "HSE06, relaxed": "−1"}, "those_methods_agree_on_it": true, "formation_energy_of_this_site's_bare_vacancy,_before_any_settling_elsewhere,_by_charge_eV": {"+2": {"r²SCAN": 3.93, "HSE06": 4.17, "DD-PBE0": 5.2, "HISS": 5.3, "HSE06, relaxed": 4.22}, "0": {"r²SCAN": 4.03, "HSE06": 3.86, "DD-PBE0": 3.94, "HISS": 4.22, "HSE06, relaxed": 3.86}}, "energy_of_filling_it_from_½N₂,_with_electrons_at_the_conduction_edge_eV": {"from charge 0 to −1": {"r²SCAN": -0.45, "HSE06": -0.51, "DD-PBE0": -1.02, "HISS": -1.04, "HSE06, relaxed": -0.54}, "from charge +2 to −1": {"r²SCAN": -0.36, "HSE06": -0.82, "DD-PBE0": -2.29, "HISS": -2.12, "HSE06, relaxed": -0.91}}, "notes": ["At charge +1, the film doesn't go back once the defect is undone, but in r²SCAN stays 0.24 eV over where it began."], "note_on_the_runs": "A run of rough relaxations has up to four, with the time of all and the steps of the longest.", "run_times": ["rough r²SCAN relaxations of a search, in our DFT code, 33 runs (174 atoms): 68 to 1,494 s each on 4 vCPUs (AMD EPYC, Intel Xeon).", "relaxations with a learned potential, and not DFT, 2 runs (174 atoms): 4 to 6 s each on one shared H100.", "r²SCAN relaxation and single point, in our DFT code, 5 runs (174 atoms): 178 to 337 s each on 8 vCPUs (AMD EPYC).", "single points in HSE06, DD-PBE0, HISS, with the search for lower states, in our DFT code, 4 runs (174 atoms): 41 to 90 s each on one H100.", "HSE06 relaxation and single point, in our DFT code, 4 runs (174 atoms): 22 to 41 s each on one H100.", "r²SCAN force constants by finite differences, in our DFT code, 3 runs (174 atoms): 280 to 613 s each on 8 vCPUs (AMD EPYC, Intel Xeon).", "the molecule N₂ in each method, with its modes, in our DFT code (2 atoms): 301 s on 8 vCPUs (Intel Xeon).", "the molecule O₂ in each method, in our DFT code (2 atoms): 68 s on one H200.", "rough r²SCAN relaxations of a search, in our DFT code (174 atoms): 54 s on 8 vCPUs (AMD EPYC).", "single points in r²SCAN, HSE06, DD-PBE0, HISS, with the search for lower states, in our DFT code (174 atoms): 160 s on one H100.", "single points in HSE06, with the search for lower states, in our DFT code (174 atoms): 41 s on one H100."]}